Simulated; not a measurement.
{"formula": "Li2MnZr6Cl15", "space_group": "I4/mmm", "property": "orbital make-up of the electronic states", "method": {"name": "r²SCAN, with Löwdin's projections of the states", "program": "our DFT code", "known_error": "In our tests on 61 crystals, our DFT code and VASP agreed within 0.05 eV on a centre and 1 point on a share nine times in ten, but another choice of orbitals often changes a share by 10 to 60% of itself, and typically moves a centre by 0.1 eV, or by 0.3 for an early metal's d and 0.7 for a metal's p."}, "notes": ["Our DFT code projects the states on free atoms' orbitals, made orthogonal by Löwdin's method, and our own script averages over energy, so counts and shares are approximate.", "A shell's centre is the mean energy of the middle 80% of its filled states, over all its element's atoms, and its marks are the means around their 10% and 90% points. Its count includes its share of the bonds, so a formally empty shell has one too.", "Energies are from the valence-band top, and states are counted down to −12 eV, or −17 for Zr 4d and Cl 3p. A shell may have gaps between its marks, so its centre is a mean and needn't be a level. Weight in a distant band can pull a mark far out, and the centre too.", "The shares of the highest filled and the lowest empty state are means over any states that are degenerate with them. Those within 0.3 eV can differ, since a flatter band nearby can outweigh that state.", "The rest of the states lies in shells that aren't named, such as most elements' outer s, or in no orbital, as between the atoms. Most metals' empty p shells aren't projected on, so their neighbours' counts and shares take in part of that weight.", "The remaining notes are on the crystal's structure and ground state.", "The gap of a halide in r²SCAN is typically 25 to 35% too narrow, by our tests."], "structure": {"cell": {"a": 10.471, "c": 10.234}, "sites": [["Li", "4d", 0, 0.5, 0.25], ["Mn", "2a", 0, 0, 0], ["Zr", "4e", 0, 0, 0.2382], ["Zr", "8i", 0.2288, 0, 0], ["Cl", "2b", 0, 0, 0.5], ["Cl", "4c", 0, 0.5, 0], ["Cl", "8h", 0.2442, 0.2442, 0], ["Cl", "16n", 0, 0.249, 0.2506]], "relaxed_in": "r²SCAN", "starting_structure": "a calculated one from the Materials Project"}, "values": {"filled_shells": {"Mn 3d": {"electrons_per_atom": 5.9, "centre_eV": -1.37, "lower_mark_eV": -1.9, "upper_mark_eV": -0.9}, "Zr 4d": {"electrons_per_atom": 2.8, "centre_eV": -2.82, "lower_mark_eV": null, "upper_mark_eV": -0.2}, "Cl 3p": {"electrons_per_atom": 5.4, "centre_eV": -4.52, "lower_mark_eV": -5.7, "upper_mark_eV": -3.2}}, "shares_within_0.3_eV_of_the_valence_band_top_percent": {"Zr 4d": 78, "Cl 3p": 9, "Mn 3d": 1, "the rest": 12}, "shares_within_0.3_eV_of_the_conduction_band_bottom_percent": {"Zr 4d": 74, "Cl 3p": 19, "Mn 3d": 1, "the rest": 6}, "shares_of_the_highest_filled_state_percent": {"Zr 4d": 75, "Cl 3p": 13, "the rest": 11}, "shares_of_the_lowest_empty_state_percent": {"Zr 4d": 74, "Cl 3p": 18, "the rest": 8}}, "ground_state": {"method": "r²SCAN", "program": "our DFT code", "energy_above_hull_meV_per_atom": 0, "magnetic_order": "none"}, "notes_on_the_results": {"notes": ["Part of Zr 4d lies far down, among the s bands, which pull its lower mark down to −8.4 eV, so that isn't given as a value."]}, "run_times": {"this_property": ["Our DFT code, r²SCAN single point with density of states (24 atoms, 4×4×4 k-mesh, 8×8×8 k-mesh for the density of states): 45 s on 16 vCPUs (Intel Xeon)."]}}